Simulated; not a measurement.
{"material": "amorphous Al₆₄Sr₂₂Hf₇Si₇ oxide", "nominal_atomic_percent": {"Al": 26.02, "Hf": 2.85, "O": 59.35, "Si": 2.85, "Sr": 8.94}, "how_its_cells_were_made": "The learned potential PET-MAD-S 1.6 cooled 6 melts of about 100 atoms (starting temperature 3500 to 4000 K) at 76 to 88 K/ps, with its pressure corrected to DFT's, to 45% of their starting temperature, and then to 300 K in a few ps. VASP, in r²SCAN+rVV10 without spin, then relaxed each glass's atoms and volume at 0 K. Springs kept the hot anions from pairing. So fast a quench leaves more disorder than a real glass has, and the composition may really crystallise or unmix.", "cells": 6, "density": {"method": "The volume that VASP's r²SCAN+rVV10 gave after the learned potential's quench.", "known_error": "It was 4% from the measured density (root mean square) in 45 oxide glasses and dense films.", "g_per_cm3": 3.86}, "thermal_conductivity": {"method": "Calculated by the harmonic theory of Allen and Feldman, in r²SCAN+rVV10 without spin, by our plane-wave PAW DFT code. That relaxed each cell's atoms again at its volume, to 0.003 eV/Å, and found its force constants by perturbation theory, at 500 eV and Γ. They were interpolated to 4×4×4 wavevectors, with the long-ranged forces of the Born charges. A mode's diffusivity sums its couplings to the others by the heat flux, and we gave that sum's delta function a Gaussian's standard deviation of 1.3 meV, which is four spacings of the lower half of the modes. The modes have Bose–Einstein statistics, and the structure is frozen at every temperature. Anharmonicity, the long free paths of sound waves, any electrons' heat and a film's interfaces are left out.", "known_error": "It usually reads low, and it failed its check on films. For about 55 bulk oxide glasses at room temperature, it gave a median 0.8 of the measured value, and 0.65 to 1.1 for eight in ten. About a quarter of those were measured as diffusivities, which we multiplied by our own heat capacities. For 19 oxide and nitride films the median was 0.8 too, but that range was 0.5 to 1.6, and it predicted the changes between one laboratory's films no better than assuming none. In–Zn and In–Ga–Zn oxides read 0.45 to 0.75, and no oxide of Hf or Zr could be checked. Other temperatures are nearly unchecked, and the cold values can be much lower still, as Si₃N₄'s was at 100 K.", "numerical_tests": "In tests on three to fourteen oxide cells each, other k-points, a higher cutoff or HSE06 moved the value at 300 K by under 2%. Twice the atoms moved Al₂O₃'s by 2%, and SiO₂'s by −1 ± 8%. VASP's force constants, with our own sum, agreed within 3% in two cells.", "cautions": ["Some of these results are doubtful; see the notes after them."], "at_300_k_w_per_m_k": 0.877, "its_standard_error_over_the_cells": 0.01, "by_cell_at_300_k_w_per_m_k": {"1": 0.902, "2": 0.898, "3": 0.834, "4": 0.908, "5": 0.862, "6": 0.857}, "thermal_diffusivity_at_300_k_mm2_per_s": 0.402, "by_temperature_w_per_m_k": {"100 K": 0.411, "150 K": 0.587, "200 K": 0.715, "250 K": 0.809, "300 K": 0.877, "400 K": 0.965, "500 K": 1.02, "600 K": 1.05}, "notes_on_the_results": {"cautions": ["In cell 3, some interpolated modes away from Γ are imaginary, and are left out."]}}, "minimum_thermal_conductivity": {"method": "Cahill and Pohl's formula, for comparison, with the speeds of sound from Voigt's averages of VASP's r²SCAN+rVV10 elastic constants. For those a learned potential proposed how the ions follow a strain.", "known_error": "For about 75 oxides and nitrides, the value at 300 K was a median 1.0 times the measured one, and 0.7 to 1.6 for eight in ten. Such cells' Young's moduli average about a fifth under the measured ones, so the speeds are probably a tenth low.", "longitudinal_and_transverse_speeds_km_per_s": [5.89, 3.14], "at_300_k_w_per_m_k": 1.1, "at_high_temperature_w_per_m_k": 1.2}, "thermodynamics": {"method": "Our harmonic sums over the same r²SCAN+rVV10 modes of our DFT code, at constant volume.", "known_error": "They weren't checked against measurements. They leave out anharmonicity, expansion, the glass transition and the configurational entropy.", "heat_capacity_j_per_g_k": {"100 K": 0.215, "150 K": 0.33, "200 K": 0.426, "250 K": 0.504, "300 K": 0.565, "400 K": 0.649, "500 K": 0.701, "600 K": 0.734}, "vibrational_entropy_at_300_k_j_per_k_and_mole_of_atoms": 16.9, "zero_point_energy_mev_per_atom": 82.4}, "vibrations": {"method": "Our sums over the same harmonic r²SCAN+rVV10 modes and Allen–Feldman diffusivities of our DFT code, with the cells pooled. A participation ratio is 1 where all atoms share a mode's energy equally.", "known_error": "They weren't checked against measurements. In four cells of various glasses, VASP's wavenumbers agreed within about 5 cm⁻¹ (root mean square). So small a cell describes the lowest band poorly, and overstates a localised mode's participation ratio.", "columns": ["per cent of the modes", "their mean diffusivity in mm²/s", "per cent of the conductivity at 300 K", "their mean participation ratio at Γ", "per cent of the infrared intensity at Γ, by the Born charges of every cell"], "by_wavenumber_per_cm": {"0 to 100": [7.3, 0.627, 16.4, 0.16, 1.1], "100 to 200": [15.3, 0.469, 25.0, 0.33, 4.6], "200 to 300": [14.5, 0.445, 20.8, 0.47, 5.6], "300 to 400": [13.4, 0.414, 16.0, 0.45, 9.1], "400 to 500": [10.7, 0.326, 8.8, 0.4, 10.7], "500 to 600": [9.0, 0.265, 5.0, 0.33, 10.4], "600 to 700": [9.1, 0.23, 3.6, 0.3, 14.6], "700 to 800": [7.8, 0.218, 2.4, 0.22, 18.5], "800 to 900": [6.8, 0.18, 1.3, 0.15, 12.9], "900 to 1000": [4.8, 0.168, 0.7, 0.09, 8.9], "1000 to 1100": [1.3, 0.136, 0.1, 0.05, 3.2], "1100 to 1200": [0.2, 0.016, 0.0, 0.02, 0.5]}}, "dielectric_response": {"method": "Perturbation theory in r²SCAN+rVV10 by our DFT code, on a shifted 2×2×2 mesh, with the ions' part from the harmonic modes at Γ. One soft mode can dominate that part in a cell, so these are medians over every cell.", "known_error": "These weren't themselves checked against measurements. In 356 oxide cells both constants were a median 2% above those of a method in VASP, whose static constant erred by about 25% against measured oxides. That one was 1.6 to 1.8 times too high for five of nine films with much La or Zr, and only 0.4 to 0.6 of the four highest measured constants, those of Nb₂O₅, SrTa₂O₆, LaLuO₃ and a bismuth borate.", "electronic_dielectric_constant": 2.85, "static_dielectric_constant": 9.98, "mean_born_charges_e": {"Al": 2.63, "Hf": 4.29, "O": -1.88, "Si": 3.05, "Sr": 2.47}}, "run_times": ["r²SCAN+rVV10 relaxation, perturbation theory with a field and Allen–Feldman sums in our DFT code, 6 runs (98 to 101 atoms): 356 to 534 s each on 16 vCPUs (AMD EPYC, Intel Xeon)."]}